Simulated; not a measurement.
{"formula": "BaCN2", "space_group": "R-3c", "property": "Seebeck coefficient against doping and temperature", "of": {"carriers": "holes"}, "method": {"name": "Boltzmann equation at a constant relaxation time, on r²SCAN's bands with spin–orbit coupling", "program": "The DFT code and BoltzTraP2 26.3.1", "known_error": "In our only tests with gaps over 1 eV in r²SCAN, on three oxides and TiCoSb, whose gaps reach 2.2 eV, it fell short of all 14 measured coefficients, typically by a third."}, "notes": ["BoltzTraP2 interpolated the bands from 96 k-points that symmetry leaves distinct, and misses further points near the edges by about 2 meV.", "Each mass is that of one parabolic band with as many holes and the same conductivity or Seebeck coefficient.", "The values without an axis are for grains of all orientations side by side.", "While one sign of carrier conducts, the coefficient depends on how the relaxation time changes with energy, and not on its length. The second set of values has scattering in proportion to the density of states, which in doped crystals missed measurements by more, nearly always falling short, and sometimes had the wrong sign.", "Doping only moves the Fermi level in the static crystal's bands, which is crude at 10²¹ per cm³. Phonon drag and polarons are left out, and whether the crystal can be so doped or so heated isn't calculated.", "The remaining notes are on the crystal's structure and ground state.", "A real form can lie above another if it is made at high pressure or temperature. DFT can also misrank two forms, as r²SCAN puts rutile above anatase, and hcp Co above bcc.", "The gap in r²SCAN is typically 20 to 30% too narrow, by our tests."], "caution": "Some of these results are doubtful; see the notes after them.", "values": {"net_doping_per_cm3": [1e+18, 1e+19, 1e+20, 1e+21], "seebeck_coefficient_microvolt_per_K": {"300 K": [723, 525, 328, 138], "600 K": [784, 586, 387, 190], "900 K": [813, 615, 416, 218]}, "seebeck_coefficient_with_scattering_by_density_of_states_microvolt_per_K": {"300 K": [644, 447, 260, 109], "600 K": [746, 548, 350, 161], "900 K": [787, 589, 391, 195]}, "seebeck_coefficient_by_axis_microvolt_per_K": {"a": {"300 K": [716, 518, 323, 141], "600 K": [786, 588, 390, 193], "900 K": [814, 616, 417, 218]}, "c": {"300 K": [729, 530, 332, 135], "600 K": [782, 584, 385, 187], "900 K": [813, 615, 416, 218]}}, "conductivity_over_relaxation_time_1e18_per_ohm_m_s": {"300 K": [0.011, 0.11, 1.1, 10], "600 K": [0.009, 0.09, 0.89, 8.3], "900 K": [0.0071, 0.071, 0.71, 6.7]}, "conductivity_over_relaxation_time_by_axis_1e18_per_ohm_m_s": {"a": {"300 K": [0.0074, 0.074, 0.72, 6.5], "600 K": [0.0058, 0.058, 0.57, 5.4], "900 K": [0.0046, 0.046, 0.46, 4.3]}, "c": {"300 K": [0.019, 0.19, 1.9, 18], "600 K": [0.015, 0.15, 1.5, 14], "900 K": [0.012, 0.12, 1.2, 11]}}, "fermi_level_below_the_valence_band_top_eV": {"300 K": [-0.15, -0.09, -0.03, 0.05], "600 K": [-0.36, -0.24, -0.12, 0.01], "900 K": [-0.59, -0.41, -0.23, -0.04]}, "conductivity_mass_in_electron_masses": {"300 K": [2.5, 2.5, 2.5, 2.7], "600 K": [3.1, 3.1, 3.2, 3.4], "900 K": [3.9, 3.9, 4.0, 4.2]}, "seebeck_mass_in_electron_masses": {"300 K": [5.9, 5.9, 5.9, 5.4], "600 K": [4.7, 4.7, 4.7, 4.4], "900 K": [4.0, 4.0, 3.9, 3.7]}, "highest_power_factor_over_relaxation_time_1e10_W_per_m_K2_s": {"300 K": 21, "600 K": 30, "900 K": 31}, "doping_at_that_power_factor_per_cm3": {"300 K": 7e+20, "600 K": 1e+21, "900 K": 1e+21}, "seebeck_coefficient_at_that_power_factor_microvolt_per_K": {"300 K": 171, "600 K": 190, "900 K": 218}, "gap_of_these_bands_eV": 2.58}, "structure": {"cell": {"a": 14.879, "c": 7.522}, "sites": [["Ba", "18e", 0.2084, 0, 0.25], ["C", "18e", 0.783, 0, 0.25], ["N", "36f", 0.0465, 0.2392, 0.8931]], "relaxed_in": "r²SCAN", "starting_structure": "a calculated one from the Materials Project"}, "ground_state": {"method": "r²SCAN", "program": "dft", "energy_above_hull_meV_per_atom": 53, "magnetic_order": "none"}, "notes_on_the_results": {"notes": ["The bands have a gap of 2.58 eV, against a gap of 2.58 eV without spin–orbit coupling.", "Within 0.3 eV of their top, the valence bands have maxima at Γ (one valley), at the zone-boundary point k = (0.5, 0, 0.5) (one valley, 0.02 eV lower), at the zone-boundary point k = (0.5, 0, 0.5) (3 valleys, 0.03 eV lower), at a point near k = (0, 0.02, 0.53) (2 valleys, 0.08 eV lower) and further off at other points. Here k is in the reciprocal axes of the conventional cell. Valleys with a barrier of under 15 meV between them count as one.", "The highest power factor is sought among the dopings of 10¹⁷ to 10²¹ per cm³ that give the coefficient the carriers' own sign, and leave the Fermi level within 0.5 eV of the gap. At 600 and 900 K it is still rising at one of those limits.", "The remaining notes are on the crystal's structure and ground state.", "The crystal lies 53 meV per atom above another structure of this formula, one from our own calculations in space group I4/mcm."]}, "run_times": {"this_property": ["r²SCAN+SOC single point with band energies, 3 runs (24 atoms, 3×3×3 k-mesh): from 16 s (bands at 14 k-points) to 50 s (bands at 81 k-points) on 16 vCPUs (AMD EPYC), summing to 92 s.", "BoltzTraP2, band interpolation and Boltzmann transport (24 atoms, 15 bands, 96 irreducible k-points): 5 s on 4 vCPUs (AMD EPYC).", "BoltzTraP2, band interpolation and search for valleys (24 atoms, 15 bands, 96 irreducible k-points): 2 s on 4 vCPUs (AMD EPYC).", "Together these used 25 vCPU-minutes."]}}